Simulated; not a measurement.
{"formula": "BaCuBiAs", "space_group": "P4/nmm", "property": "optical response and colour of a metal", "method": {"name": "r²SCAN+rVV10", "program": "dft", "known_error": "In our tests on 21 metals, its reflectance near 633 nm missed the measured one by 4 percentage points in the median, but by 19 to 28 in copper, TiN and AuAl₂, and in an earlier test by 38 in VN."}, "notes": ["The spectrum is that of independent particles, without local fields or spin–orbit coupling. The free electrons' damping isn't calculated, but taken as 0.1 eV. The transitions between bands are smeared by 0.1 eV, and their lifetimes, which would smooth peaks and dips, are left out.", "r²SCAN+rVV10 puts the filled d bands of Cu too high, so any transitions from them begin too low, in a true metal by some tenths of an eV.", "The lowest plasmon is taken as the first energy at which ε₁ rises through zero with an ε₂ under 2, or under 5 if that zero is sharp. The strongest peak of energy loss can lie far higher."], "structure": {"origin_choice": 2, "cell": {"a": 4.378, "c": 11.36}, "sites": [["Ba", "2c", 0.25, 0.25, 0.2276], ["Cu", "2a", 0.75, 0.25, 0], ["Bi", "2b", 0.75, 0.25, 0.5], ["As", "2c", 0.25, 0.25, 0.8935]], "relaxed_in": "r²SCAN+rVV10", "starting_structure": "a calculated one from the Alexandria database"}, "values": {"unscreened_plasma_energy_of_free_electrons_eV": 5.52, "least_unscreened_plasma_energy_over_polarisations_eV": 0.8, "polarisation_of_plasmon_and_onset": "across c", "lowest_plasmon_eV": 2.38, "interband_onset_eV": null, "width_of_clear_window_above_plasmon_eV": 0.0, "reflectance_percent": {"450 nm": 34, "550 nm": 39, "633 nm": 56, "650 nm": 60}, "permittivity_at_633_nm": {"ε1": 0.63, "ε2": 2.3}, "dip_in_reflectance": {"wavelength_nm": 510, "reflectance_percent": 25}, "interband_ε2": {"0.5 eV": 26, "0.75 eV": 8.8, "1 eV": 3.3, "1.25 eV": 1.4, "1.5 eV": 1.1, "2 eV": 2.2, "3 eV": 8.9, "5 eV": 6.7}, "colour_CIELAB": {"L*": 69, "a*": 16, "b*": 8, "C*": 19}, "sunlight_absorbed_by_an_opaque_piece_percent": 43, "daylight_through_a_10_nm_film_percent": 57, "width_of_hyperbolic_range_eV": 1.11, "absorption_of_a_small_sphere_in_water_um2_per_um3": {"400 to 700 nm": 25, "700 to 1350 nm": 2.1}, "mean_interband_ε2_from_800_to_2500_nm": 5.9}, "ground_state": {"method": "r²SCAN+rVV10", "program": "dft", "energy_above_hull_meV_per_atom": 38, "magnetic_order": "none"}, "notes_on_the_results": {"notes": ["A reflectance is a flat surface's at normal incidence, and the colour is that of its mirror reflection in daylight. They and ε are means over polarisations. The film is free-standing, and the sunlight is AM1.5G. The sphere is far smaller than the wavelength, and a value for a range is a mean over photon energy. The dip is the lowest clear local minimum from 390 to 750 nm, and its place is only rough.", "The crystal is so anisotropic that the film is calculated from the whole tensor of ε, and not from its mean. The film's value is the daylight that passes through flat grains which are much wider than the wavelength, averaged over all their orientations, for unpolarised light that falls face on. A single crystal 10 nm thick would pass 51 to 67%, depending on its orientation. A film whose grains are far smaller than its thickness would pass 57%, by Bruggeman's effective medium. We haven't tested either model of the grains against a measured film, and grains of a size between them can give a value outside both.", "The free electrons' plasma energy is 5.52 eV (6.7 across c and 0.8 along c). The plasmon is given for light polarised across c, where the crystal conducts best. With the transitions between bands, the lowest plasmon lies at 2.38 eV, where that polarisation's ε₁ rises through zero and ε₂, with the free electrons' part, is 3.3. With such a loss a zero counts only if its width is under a fifth of its energy, and this one's width is 0.34 eV. By axis, the lowest plasmons are: 2.38 eV across c and none under 8 eV (a zero at 0.15 eV is too damped) along c.", "Up to 8 eV, the mean ε₂ of the transitions between bands has a local peak of 9.8 at 3.2 eV. For light polarised across c, the ε₂ of the transitions between bands is already over 1 at 0.3 eV, the lowest energy that is looked at, so no onset is given. It is over 1 at the plasmon, so no clear window, in which it would stay under 1, opens there.", "At 633 nm, by axis, ε is −5.0 + 2.8i across c and 12 + 1.3i along c. Depending on the polarisation, it reflects 69% across c and 30% along c, a contrast of 39 points.", "Between 0.5 and 5 eV, a small sphere of it in water absorbs with its most prominent peak at 2.02 eV, where its cross-section for each volume is 45 μm² per μm³ and ε is −4.0 + 3.2i for the polarisation that absorbs most. By 5 eV that cross-section has risen further, to 74. The sphere's plasmon needs ε₁ near −3.5 and a small ε₂.", "From 0.95 eV to 2.06 eV the crystal is hyperbolic: ε₁ is negative for one polarisation and positive for another, and in both larger in size than ε₂. The loss matters least at 1.27 eV, where ε is −28 + 3.8i across c and 7.1 + 0.96i along c. Its lower end is set by the positive ε₁, and just beyond it ε is 4.2 + 4.4i along c. Its upper end is set by the negative ε₁, and just beyond it ε is −3.4 + 3.5i across c."]}, "run_times": {"this_property": ["r²SCAN+rVV10 single point with independent-particle optics (8 atoms, 294 k-points, 147-point k-mesh for the optics, 130 bands, k·p interpolation between the k-points): 73 s on 4 vCPUs (AMD EPYC)."]}}